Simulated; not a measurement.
{"formula": "Zr3Ir2PtZn3", "space_group": "P-62m", "property": "Mössbauer parameters", "of": {"nucleus": "193Ir"}, "method": {"name": "r²SCAN", "program": "dft", "known_error": "These runs use's own PAW data, which differ from the ground state's."}, "notes": ["Spin–orbit coupling is left out, which can move the gradients at and beside Ir and Pt. In our tests it moved some heavy elements' by next to nothing, and Bi's in Bi₂Se₃ by over half."], "structure": {"cell": {"a": 7.172, "c": 3.456}, "sites": [["Zr", "3f", 0.4033, 0, 0], ["Ir", "2d", "1/3", "2/3", 0.5], ["Pt", "1a", 0, 0, 0], ["Zn", "3g", 0.7338, 0, 0.5]], "relaxed_in": "r²SCAN", "starting_structure": "a calculated one from the Open Quantum Materials Database"}, "values": {"sites": {"Ir": {"isomer_shift_mm_per_s": 1.93, "quadrupole_splitting_mm_per_s": 4.92, "Vzz_1e21_V_per_m2": 31.9, "asymmetry": 0, "Vzz_axis": "along c"}}}, "ground_state": {"method": "r²SCAN", "program": "dft", "energy_above_hull_meV_per_atom": 48, "magnetic_order": "none"}, "notes_on_the_results": {"notes": ["The parameters are for atoms at rest. Velocities are for the γ ray of 73 keV. The splitting has the sign of eQVzz, for the ground level's tabulated quadrupole moment Q of +751 mb (Stone, IAEA, INDC(NDS)-0833, 2021).", "By Löwdin's projections in the DFT code, Ir's d orbitals hold 8.16 electrons, and dxy + dx²−y² − (dxz + dyz)/2 − dz² is +0.05, with z along the axis of Vzz. These counts move charge from anions to cations, so they compare only between sites with like neighbours, and to about 0.03 electron. A positive imbalance makes Vzz more positive, but uneven p orbitals, which aren't counted, often outweigh it.", "The isomer shift is against Ir metal, from the density at the nucleus by a straight line that is fitted to the measured shifts of 7 sites. So few sites make the known error itself unsure, and five of them are complex ions, which we calculated in salts of our own choice."]}, "run_times": {"this_property": ["r²SCAN single point with electric field gradients (9 atoms, 3,456 k-points): 2.4 min on 4 vCPUs (Intel Xeon).", "r²SCAN single point with electric field gradients on a coarser k-mesh as a check (9 atoms, 1,458 k-points): 38 s on 4 vCPUs (Intel Xeon).", "r²SCAN single point (9 atoms, 686 k-points): 48 s on 4 vCPUs (Intel Xeon).", "Together these used 15 vCPU-minutes."]}}